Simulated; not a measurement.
{"formula": "CoNi7Pt4", "space_group": "P-1", "property": "relaxed structure and formation energy", "method": {"name": "r²SCAN", "program": "dft", "known_error": "On magnetic metals in our tests, it missed measured formation enthalpies by 0.08 eV per atom and volumes by 2% on average. Its competing phases and elements may have used any of our builds. Put on one zero, their energies agreed within 0.13 meV per atom in nine of ten, but about one magnetic run in fifty ended in another state."}, "notes": ["A learned potential took the relaxation's first steps, and DFT finished it. No distortion of lower symmetry was looked for, except any that an order of spins or orbitals brings, so the crystal may be unstable against one.", "The values with spin–orbit coupling rest on a further run, with no atom moved and the spins started along c. All the others leave it out.", "The hull is built from a list of measured and predicted phases of these elements, in the same method. Most of those were relaxed by a learned potential and then loosely by DFT, which in a few left the potential's cell as it was.", "In our tests the cohesive energies of 22 transition metals missed by 0.4 eV per atom on average, and a compound carries its elements' errors in proportion.", "The states at the Fermi level are averaged over about 0.1 eV.", "A label such as Ni1 counts that element's sites, in the structure's order.", "The formation energy is relative to ferromagnetic fcc Co (lower in r²SCAN than its usual form), ferromagnetic fcc Ni and fcc Pt.", "Our list of phases has no other structure of this formula, so none was compared.", "r²SCAN puts the magnetic metals Cr, Fe and Co too low in energy beside many of their compounds, so one that has been made can seem unstable, most of all where that element is among its competing phases. In our tests, the formation energies of CoSb, Co₂P, Zr₂Co, HfCo₂, FeGe, FeSi and Cr₃Si lay about 0.1 to 0.2 eV per atom above measured ones, but those of Pt's alloys with Cr or Fe (CrPt₃, FePt, FePt₃ and Fe₃Pt) lay about as far below.", "r²SCAN can give a metal moments that are too large, or that the real one lacks, and can choose the wrong order."], "values": {"formation_energy_eV_per_atom": -0.086, "energy_above_hull_meV_per_atom": 22, "cohesive_energy_eV_per_atom": 5.09, "band_gap_eV": 0.0, "states_at_fermi_level_per_eV_per_atom": 0.9, "unenhanced_sommerfeld_coefficient_mJ_per_K2_per_mol_of_atoms": 2.11, "density_g_per_cm3": 14.01, "volume_Å3_per_atom": 12.35, "magnetic_order": "ferromagnetic", "kind_of_order_is_decided_in_this_method": true, "net_moment_μB_per_formula_unit": 9.14, "formation_energy_with_spin_orbit_eV_per_atom": -0.083, "band_gap_with_spin_orbit_eV": 0.0, "states_at_fermi_level_with_spin_orbit_per_eV_per_atom": 0.92, "dimensions_of_bonding": 3, "is_polar": false, "nearest_neighbours_Å": {"Co–Ni": 2.51, "Ni–Ni": 2.51, "Ni–Pt": 2.52}, "neighbours": {"Co": "8 Ni (2 at 2.51, 2 at 2.53 and 4 at 2.58 Å) and 4 Pt (2 at 2.58 and 2 at 2.59 Å) [cuboctahedron]", "Ni1": "6 Ni (2 at 2.53, 2 at 2.55 and 2 at 2.63 Å), 4 Pt (2 at 2.56 and 2 at 2.60 Å) and 2 Co at 2.58 Å [cuboctahedron]", "Ni2 and Ni4": "6 Ni at 2.51 to 2.76 Å, 1 Co at 2.51 to 2.53 Å and 5 Pt at 2.55 to 2.72 Å [cuboctahedron]", "Ni3": "7 Ni at 2.51 to 2.63 Å, 4 Pt (2 at 2.52, 1 at 2.53 and 1 at 2.56 Å) and 1 Co at 2.58 Å [cuboctahedron]", "Pt1 and Pt2": "8 Ni at 2.52 to 2.72 Å, 1 Co at 2.58 to 2.59 Å and 3 Pt at 2.67 to 2.75 Å [cuboctahedron]"}, "lowest_mixture_of_other_formulas": [{"formula": "Ni3Pt", "space_group": "Pm-3m", "share_of_atoms": 0.5, "formation_energy_eV_per_atom": -0.09, "structure_is_from": "the Materials Project"}, {"formula": "NiPt", "space_group": "P4/mmm", "share_of_atoms": 0.333, "formation_energy_eV_per_atom": -0.132, "structure_is_from": "the Materials Project"}, {"formula": "Co2NiPt", "space_group": "Cmcm", "share_of_atoms": 0.167, "formation_energy_eV_per_atom": -0.117, "structure_is_from": "our own calculations"}], "energy_above_that_mixture_meV_per_atom": 22}, "structure": {"cell": {"a": 5.169, "b": 5.779, "c": 5.79, "alpha": 72.86, "beta": 77.87, "gamma": 64.27}, "sites": [["Co", "1a", 0, 0, 0], ["Ni", "1d", 0.5, 0, 0], ["Ni", "2i", 0.0909, 0.1619, 0.323], ["Ni", "2i", 0.2489, 0.5035, 0.003], ["Ni", "2i", 0.3282, 0.6778, 0.3197], ["Pt", "2i", 0.1641, 0.34, 0.6801], ["Pt", "2i", 0.4104, 0.8227, 0.6739]], "relaxed_in": "r²SCAN", "before_relaxation": {"source": "a calculated one from the Alexandria database", "space_group": "P-1", "cell": {"a": 5.224, "b": 5.825, "c": 5.84, "alpha": 72.86, "beta": 77.79, "gamma": 64.18}, "sites": [["Co", "1a", 0, 0, 0], ["Ni", "1d", 0.5, 0, 0], ["Ni", "2i", 0.0895, 0.162, 0.3241], ["Ni", "2i", 0.2488, 0.5032, 0.003], ["Ni", "2i", 0.3272, 0.678, 0.3212], ["Pt", "2i", 0.1641, 0.3393, 0.6791], ["Pt", "2i", 0.4104, 0.8228, 0.6746]]}}, "run_times": {"relaxation_and_ground_state": ["The learned potential PET-OMat, first guess at the structure, which DFT may not use (12 atoms): 10 s on 4 vCPUs (AMD EPYC).", "r²SCAN single point (12 atoms, 72 k-points, spin-polarised): 33 s on 4 vCPUs (AMD EPYC).", "r²SCAN single point, 45 runs: from 13 s (12 atoms, 336 k-points, light settings) to 5.0 min (24 atoms, 336 k-points, spin-polarised) on 16 vCPUs (AMD EPYC), summing to 43 min.", "r²SCAN relaxation, 5 runs (spin-polarised): from 49 s (12 atoms, 294 k-points, 5 steps) to 5.1 min (24 atoms, 140 k-points, 6 steps) on 16 vCPUs (AMD EPYC), summing to 12 min.", "r²SCAN single point, with its SCF unconverged, 2 runs (24 atoms, 168 k-points, spin-polarised, light settings): 8.8 to 10 min each on 16 vCPUs (AMD EPYC).", "r²SCAN single point, 2 runs (24 atoms, 168 k-points, spin-polarised, light settings): 15 to 18 min each on 32 vCPUs (Intel Xeon).", "r²SCAN single point with band energies, 3 runs (12 atoms, 693 k-points, bands at 268 k-points, spin-polarised): 73 s to 1.8 min each on 16 vCPUs (AMD EPYC), summing to 4.7 min.", "r²SCAN single point with density of states (12 atoms, 150 k-points, 1,200-point k-mesh for the density of states, spin-polarised): 49 s on 16 vCPUs (AMD EPYC).", "r²SCAN+SOC single point with density of states (12 atoms, 150 k-points, 1,200-point k-mesh for the density of states): 3.6 min on 16 vCPUs (AMD EPYC).", "Together these used 40 vCPU-hours."]}}